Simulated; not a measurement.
{"reaction": "Zr(NMe2)3(OH) → Zr(NMe2)2(OH) + NMe2", "what": "Loss of NMe2 from tris(dimethylamido)(hydroxo)zirconium as a radical, in the gas", "ligands": {"NMe2": "dimethylamido", "OH": "hydroxo"}, "about": "Each species is calculated as one uncharged molecule in vacuum, in its lowest form found, whatever its form in a real solid, liquid or vapour. Molecules are chosen to fill series, and some have never been made.", "series": ["Loss of NMe2 from M(NMe2)3(OH) as a radical, in the gas", "Loss of X from Zr(OH)X3 as a radical, in the gas", "Loss of NMe2 from Zr(NMe2)3Z as a radical, in the gas", "Loss of NMe2 from Zr(NMe2)ₙ(OH)₄₋ₙ as a radical, in the gas"], "method": {"program": "The DFT code, in Gaussian basis sets, with all electrons and scalar relativity (X2C).", "structures": "Shapes, conformers and spins were searched with the learned potential OrbMol-v2. The lowest few of each spin were then relaxed in PBE0-D3(BJ), which also gave the harmonic vibrations. That used x2c-TZVPPall on C and H, and the energies' basis on other atoms.", "energies": "Single points on those structures, each with a search for lower electronic states, in x2c-TZVPPall (quadruple zeta from K on) with added diffuse functions, and with no counterpoise correction. Open shells are unrestricted, and so is a singlet where that lowers it. Each species has the spin that is lowest in ωB97M-V, which is the main method. ωB97M(2) is a double hybrid. Its second-order term can fail badly for a partly filled d shell, above all in the first row.", "CCSD(T)": "On restricted Hartree–Fock orbitals, in x2c-TZVPPall, plus MP2's change on going to x2c-QZVPPall with added diffuse functions. Hf to Hg instead have cc-pwCVTZ-PP and cc-pwCVQZ-PP, with core potentials. The valence is correlated, with any shells just under it, and the rest is frozen. It isn't extrapolated to a complete basis.", "thermal_terms": "An ideal gas at 1 bar, of rigid rotors with PBE0-D3(BJ)'s unscaled harmonic vibrations. The entropy of modes under about 100 cm⁻¹ is damped by Grimme's formula. Only one conformer counts, so entropies and free energies of floppy molecules are rough. All the methods share these terms, and the spin–orbit shift.", "charges_and_bond_orders": "Intrinsic charges and spin populations come from the DFT code's own form of intrinsic atomic orbitals, and bond orders are Wiberg–Mayer indices in similar orbitals.", "spin_orbit_coupling": "Its shift is that of self-consistent two-component PBE0, in a triple-zeta basis with spin–orbit core potentials on heavy atoms. A light degenerate radical has its first-order lowering instead, and a free F, Cl or Br atom has its hydride's shift plus that lowering (an atom's from the DFT code's built-in PBE atom)."}, "check_against_measurements": "This reaction counts as unchecked, as the check had too few cases like it. On 30 measured transition metals' bond enthalpies (nearly all to F, Cl or methyl, and none of them to Zr or Hf), ωB97M-V is off by a mean of 18 kJ/mol (4.8%), and passes the marks that were set beforehand.", "check_of_the_search": "Of 139 random reactions that were searched again, with 2.5 times the effort and other random starts, 0 of 263 species and 2 of 32 saddles came out over 4 kJ/mol lower. The largest fall in a barrier was 41 kJ/mol (13%). The reaction enthalpies moved by a mean of 0.1 kJ/mol (0.04%). That leaves out 1 whose repeat hadn't ended.", "products_less_reactants": {"enthalpy_at_298_K_kJ_per_mol": {"ωB97M-V": 365.3, "PBE0-D3(BJ)": 348.1, "r²SCAN-D4": 338.1, "ωB97M(2)": 368.4, "CCSD(T)": 369.0}, "agreement": "The 5 values agree on its sign. They span 31 kJ/mol, or 8% of ωB97M-V's.", "its_parts_kJ_per_mol": {"ωB97M-V electronic energy": 374.2, "spin–orbit shift": 0.0, "PBE0-D3(BJ) zero-point energy": -8.5, "heating to 298 K": -0.3}, "PBE0-D3(BJ)_entropy_at_298_K_J_per_mol_K": 170, "ωB97M-V_Gibbs_energy_at_1_bar_kJ_per_mol": {"298 K": 315, "500 K": 279, "700 K": 243}, "D3(BJ)_dispersion's_part_of_PBE0's_value_kJ_per_mol": 18.5}, "the_broken_bond_in_PBE0-D3(BJ)": {"ligand": "NMe2", "distances_Å": {"Zr–N": 2.043}, "bond_order": 0.95, "relaxed_force_constant_N_per_m": 277, "ligand's_intrinsic_charge_e": -0.34, "ligand's_Bader_charge_e": -0.59, "electronic_energy_to_part_the_unrelaxed_fragments_kJ_per_mol": 389, "their_relaxation_afterwards_kJ_per_mol": {"the rest": -31, "the ligand": -2}}, "ceilings_on_the_rate": {"method": "A rough ceiling, as no path was searched: the equilibrium constant, times the rate at which the two products would rejoin if every collision of hard spheres 5 Å across did so, and at most kT/h. A barrier to rejoining, a change of spin or the need to line up makes the real rate lower, perhaps by powers of ten. It's the forward rate alone, in the high-pressure limit, so a small molecule at a reactor's pressure can be far slower, and a surface far faster. The rates aren't checked against measurements, and an error of 10 kJ/mol changes one 8-fold at 300 °C. The methods share their entropies, whose error can be tenfold too, and isn't in the spread.", "200 °C": {"log10_of_the_rate_per_s": {"ωB97M-V": -21.5, "PBE0-D3(BJ)": -19.6, "r²SCAN-D4": -18.5, "ωB97M(2)": -21.8, "CCSD(T)": -21.9}, "spread_across_methods_in_powers_of_ten": 3.4, "in_ωB97M-V": {"set_by": "the products' parting", "ΔH_kJ_per_mol": 363, "log10_of_the_prefactor_of_exp(−ΔH/RT)_per_s": 18.6}}, "300 °C": {"log10_of_the_rate_per_s": {"ωB97M-V": -14.4, "PBE0-D3(BJ)": -12.9, "r²SCAN-D4": -12.0, "ωB97M(2)": -14.7, "CCSD(T)": -14.8}, "spread_across_methods_in_powers_of_ten": 2.8, "in_ωB97M-V": {"set_by": "the products' parting", "ΔH_kJ_per_mol": 362, "log10_of_the_prefactor_of_exp(−ΔH/RT)_per_s": 18.6}}, "400 °C": {"log10_of_the_rate_per_s": {"ωB97M-V": -9.5, "PBE0-D3(BJ)": -8.2, "r²SCAN-D4": -7.4, "ωB97M(2)": -9.7, "CCSD(T)": -9.8}, "spread_across_methods_in_powers_of_ten": 2.4, "in_ωB97M-V": {"set_by": "the products' parting", "ΔH_kJ_per_mol": 361, "log10_of_the_prefactor_of_exp(−ΔH/RT)_per_s": 18.5}}}, "species": [{"species": "Zr(NMe2)3(OH)", "name": "tris(dimethylamido)(hydroxo)zirconium", "formula": "C6H19N3OZr", "spin": "singlet", "starts_relaxed": {"by the learned potential": 32, "by DFT, until clearly higher": 1}, "in_PBE0-D3(BJ)": {"bonds_to_the_centre": [{"ligand": "NMe2", "count": 3, "distances_Å": {"Zr–N": 2.04}, "bond_order": 0.97, "relaxed_force_constant_N_per_m": 286, "ligand's_intrinsic_charge_e": -0.33}, {"ligand": "OH", "count": 1, "distances_Å": {"Zr–O": 1.956}, "bond_order": 0.91, "relaxed_force_constant_N_per_m": 260, "ligand's_intrinsic_charge_e": -0.45}], "angles_degrees": {"N–Zr–N": [106, 107], "N–Zr–O": [111, 112, 113]}, "centre's_charge_e": {"intrinsic": 1.45, "Bader": 2.46}, "dipole_moment_D": 0.52, "highest_filled_level_eV": -5.89, "orbital_gap_eV": 5.56, "zero_point_energy_kJ_per_mol": 670.1, "entropy_at_298_K_J_per_mol_K": 588, "strongest_harmonic_infrared_bands_[cm⁻¹,km/mol]": [[653, 174], [985, 407], [2964, 708], [2998, 284], [4023, 167]], "atoms_Å": "Zr 0.000 0.000 0.000; C -2.423 -1.543 -0.761; N -0.983 -1.618 -0.762; C -0.493 -2.811 -1.396; H -2.841 -1.557 -1.778; H -2.876 -2.378 -0.206; H -2.768 -0.618 -0.284; H -0.844 -3.717 -0.881; H 0.598 -2.825 -1.390; H -0.827 -2.886 -2.442; C 0.293 1.005 2.779; N -0.201 -0.124 2.029; C -0.812 -1.120 2.867; H 1.069 0.709 3.500; H 0.741 1.753 2.115; H -0.505 1.510 3.343; H -1.181 -1.952 2.264; H -1.659 -0.712 3.439; H -0.099 -1.527 3.599; C 2.438 0.137 -1.749; N 1.983 -0.237 -0.432; C 3.060 -0.662 0.422; H 1.603 0.482 -2.370; H 2.907 -0.708 -2.274; H 3.174 0.953 -1.715; H 2.684 -0.918 1.414; H 3.573 -1.547 0.018; H 3.822 0.123 0.542; O -0.677 1.682 -0.736; H -1.180 2.477 -0.867"}}, {"species": "Zr(NMe2)2(OH)", "name": "bis(dimethylamido)(hydroxo)zirconium", "formula": "C4H13N2OZr", "spin": "doublet", "⟨S²⟩_in_ωB97M-V": 0.752, "starts_relaxed": {"by the learned potential": 32, "by DFT, until clearly higher": 1}, "in_PBE0-D3(BJ)": {"bonds_to_the_centre": [{"ligand": "NMe2", "count": 2, "distances_Å": {"Zr–N": 2.038}, "bond_order": 0.99, "relaxed_force_constant_N_per_m": 287, "ligand's_intrinsic_charge_e": -0.34}, {"ligand": "OH", "count": 1, "distances_Å": {"Zr–O": 1.945}, "bond_order": 1.0, "relaxed_force_constant_N_per_m": 306, "ligand's_intrinsic_charge_e": -0.42}], "angles_degrees": {"N–Zr–N": [122], "N–Zr–O": [114, 123]}, "centre's_charge_e": {"intrinsic": 1.06, "Bader": 1.9}, "centre's_intrinsic_spin_population": 1.06, "dipole_moment_D": 0.91, "highest_filled_level_eV": -4.05, "orbital_gap_eV": 3.07, "zero_point_energy_kJ_per_mol": 458.9, "entropy_at_298_K_J_per_mol_K": 479, "strongest_harmonic_infrared_bands_[cm⁻¹,km/mol]": [[662, 140], [983, 218], [2973, 345], [3014, 149], [3995, 166]], "atoms_Å": "Zr 0.000 0.000 0.000; C -2.343 0.117 1.834; N -1.890 0.548 0.532; C -2.897 1.305 -0.161; H -2.599 0.968 2.480; H -1.566 -0.458 2.352; H -3.230 -0.528 1.765; H -3.810 0.714 -0.322; H -2.542 1.631 -1.141; H -3.185 2.206 0.400; C 0.146 1.259 -2.820; N 0.807 0.499 -1.792; C 2.144 0.111 -2.175; H 0.687 2.188 -3.050; H 0.056 0.688 -3.755; H -0.866 1.541 -2.515; H 2.774 0.987 -2.382; H 2.624 -0.462 -1.378; H 2.140 -0.514 -3.079; O 1.176 -1.042 1.146; H 1.298 -1.490 1.978"}}, {"species": "NMe2", "name": "dimethylaminyl radical", "formula": "C2H6N", "smiles": "C[N]C", "spin": "doublet", "⟨S²⟩_in_ωB97M-V": 0.754}], "run_times": ["search over shapes, conformers and spins, with the learned potential OrbMol-v2, 3 runs (9 to 30 atoms): 11 to 213 s each on 4 vCPUs (AMD EPYC).", "PBE0-D3(BJ) relaxations and vibrations, in the DFT code (30 atoms): 176 s on 16 vCPUs (AMD EPYC).", "single points in four functionals, with PBE0's charges and bond orders, in the DFT code (30 atoms): 112 s on 16 vCPUs (AMD EPYC).", "PBE0-D3(BJ) relaxations and vibrations, in the DFT code (21 atoms): 591 s on 8 vCPUs (AMD EPYC).", "single points in four functionals, with PBE0's charges and bond orders, in the DFT code (21 atoms): 437 s on 8 vCPUs (AMD EPYC).", "PBE0-D3(BJ) relaxations and vibrations, in the DFT code (9 atoms): 16 s on 4 vCPUs (AMD EPYC).", "single points in four functionals, with PBE0's charges and bond orders, in the DFT code (9 atoms): 31 s on 4 vCPUs (AMD EPYC).", "PBE0 single points without and with spin–orbit coupling, in the DFT code, 2 runs (21 to 30 atoms): 19 to 164 s each on 8 vCPUs (AMD EPYC).", "CCSD(T) in a triple-zeta basis, and MP2 in a quadruple-zeta one, in the DFT code, 2 runs (21 to 30 atoms): 58 to 72 s each on one H200.", "PBE0 single points without and with spin–orbit coupling, in the DFT code (9 atoms): 23 s on 4 vCPUs (AMD EPYC).", "CCSD(T) in a triple-zeta basis, and MP2 in a quadruple-zeta one, in the DFT code (9 atoms): 28 s on 8 vCPUs (AMD EPYC).", "PBE0-D3(BJ) single points of the two unrelaxed fragments, in the DFT code (21 atoms): 27 s on 8 vCPUs (AMD EPYC)."]}